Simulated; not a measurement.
{"formula": "Bi3AsTe3S3", "space_group": "R3m", "property": "infrared spectrum", "method": {"name": "r²SCAN+rVV10, from the harmonic vibrations at Γ and the Born charges, with the response to a field in r²SCAN", "program": "dft", "known_error": "In our tests of r²SCAN on 200 measured infrared and Raman lines of 41 crystals, half of the frequencies were within 1.6% and nine in ten within 7%, soft ones worst, but no intensity was compared with a measurement."}, "notes": ["By symmetry, the optical modes are 9A1 + 9E, seen in both Raman and infrared spectra.", "Only a few kinds of bond are examined in naming a mode's motion, so it may also stretch others.", "The lines are at their harmonic, transverse frequencies. Stability away from Γ wasn't calculated. Intensities are areas, averaged over directions and for a mole of the formula as it's written. A relative one has the largest as 100. Brackets give the direction of the field that is absorbed. Only the main shares of the kinetic energy are given.", "The remaining notes are on the crystal's structure and ground state.", "Without spin–orbit coupling, the gap in r²SCAN+rVV10 of a compound of Pb, Bi or Po can be far wider than the real one, as it is in PbTe and Bi₂Te₃.", "With spin–orbit coupling a gap in r²SCAN+rVV10 is usually too narrow, so it needn't be nearer the real one than the gap without."], "caution": "Some of these results are doubtful; see the notes after them.", "structure": {"cell": {"a": 4.109, "c": 58.888}, "sites": [["Bi", "3a", 0, 0, 0], ["Bi", "3a", 0, 0, 0.1049], ["Bi", "3a", 0, 0, 0.4996], ["As", "3a", 0, 0, 0.6104], ["Te", "3a", 0, 0, 0.1977], ["Te", "3a", 0, 0, 0.4072], ["Te", "3a", 0, 0, 0.9176], ["S", "3a", 0, 0, 0.3034], ["S", "3a", 0, 0, 0.6905], ["S", "3a", 0, 0, 0.8029]], "relaxed_in": "r²SCAN+rVV10", "starting_structure": "a calculated one, made by putting other elements into a structure from the Materials Project or the Crystallography Open Database and relaxing it with the learned potential PET-OMat"}, "values": {"infrared_active_lines": 18, "strongest_line_cm-1": null}, "ground_state": {"method": "r²SCAN+rVV10", "program": "dft", "energy_above_hull_meV_per_atom": 39, "magnetic_order": "none"}, "notes_on_the_results": {"notes": ["In r²SCAN+rVV10 the least direct gap is only 0.28 eV, under our limit of 0.3 eV, below which the response to a field may not be converged. So the spectrum's numbers are only as calculated, and none but the number of lines counts as a value.", "The Born charges, as means over directions and each element's atoms, are 5.17 for Bi, 5.03 for As, −2.07 for Te and −4.78 for S. A line's dipole needn't follow from the mean Born charges, since their principal values run from 2.66 to 7.23 for Bi, from 2.05 to 6.52 for As, from −3.27 to 0.05 for Te and from −6.51 to −1.75 for S.", "The lowest frequency is too near zero to tell whether the crystal would distort, since for such a vibration a real one under 20 cm⁻¹ can't be told from an imaginary one.", "The polar mode at 8 cm⁻¹ is so soft that a small error in the forces would move it far.", "Spin–orbit coupling closes the gap in r²SCAN+rVV10, so these values, which leave it out, may be far off."]}, "run_times": {"this_property": ["r²SCAN+rVV10 finite-difference Γ-point phonons with their ground state, 2 runs (10 atoms): 2.3 min (529 k-points) and 2.6 min (169 k-points) on 16 vCPUs.", "r²SCAN DFPT permittivity and Born charges with their ground state (10 atoms, 169 k-points, 2,700-point k-mesh for the density and further k-points of its own for the field's response): 2.8 min on 16 vCPUs (Intel Xeon).", "Together these used 2.1 vCPU-hours."]}}